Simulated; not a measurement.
{"formula": "Ba2AgAu3", "space_group": "Fmmm", "property": "optical response and colour of a metal", "method": {"name": "r²SCAN", "program": "dft", "known_error": "In our tests on 21 metals, its reflectance near 633 nm missed the measured one by 4 percentage points in the median, but by 19 to 28 in copper, TiN and AuAl₂, and in an earlier test by 38 in VN."}, "notes": ["The spectrum is that of independent particles, without local fields or spin–orbit coupling. The free electrons' damping isn't calculated, but taken as 0.1 eV. The transitions between bands are smeared by 0.1 eV, and their lifetimes, which would smooth peaks and dips, are left out.", "A reflectance is a flat surface's at normal incidence, and the colour is that of its mirror reflection in daylight. They and ε are means over polarisations. The film is free-standing and has that mean ε, and the sunlight is AM1.5G. The sphere is far smaller than the wavelength, and a value for a range is a mean over photon energy.", "r²SCAN puts the filled d bands of Au too high, so any transitions from them begin too low, in a true metal by some tenths of an eV.", "The lowest plasmon is taken as the first energy at which ε₁ rises through zero with an ε₂ under 2, or under 5 if that zero is sharp. The strongest peak of energy loss can lie far higher."], "values": {"unscreened_plasma_energy_of_free_electrons_eV": 3.95, "least_unscreened_plasma_energy_over_polarisations_eV": 3.15, "polarisation_of_plasmon_and_onset": "along c", "lowest_plasmon_eV": 7.31, "interband_onset_eV": null, "reflectance_percent": {"450 nm": 40, "550 nm": 49, "633 nm": 51, "650 nm": 51}, "permittivity_at_633_nm": {"ε1": -4.0, "ε2": 14}, "interband_ε2": {"0.5 eV": 24, "0.75 eV": 20, "1 eV": 9.4, "1.25 eV": 10, "1.5 eV": 14, "2 eV": 13, "3 eV": 5.0, "5 eV": 4.9}, "plasmonic_quality_−ε1/ε2_at_633_nm": 0.27, "colour_CIELAB": {"L*": 75, "a*": 0, "b*": 10, "C*": 10}, "sunlight_absorbed_by_an_opaque_piece_percent": 51, "daylight_through_a_10_nm_film_percent": 41, "width_of_hyperbolic_range_eV": 0.0, "absorption_of_a_small_sphere_in_water_um2_per_um3": {"400 to 700 nm": 26, "700 to 1350 nm": 10}, "mean_interband_ε2_from_800_to_2500_nm": 15}, "structure": {"cell": {"a": 8.461, "b": 9.674, "c": 16.782}, "sites": [["Ba", "8f", 0.25, 0.25, 0.25], ["Ba", "8g", 0.2474, 0, 0], ["Ag", "8i", 0, 0, 0.3334], ["Au", "8i", 0, 0, 0.1683], ["Au", "16m", 0, 0.2473, 0.4162]], "relaxed_in": "r²SCAN", "starting_structure": "a calculated one from the Alexandria database"}, "ground_state": {"method": "r²SCAN", "program": "dft", "energy_above_hull_meV_per_atom": 0, "magnetic_order": "none"}, "notes_on_the_results": {"notes": ["The free electrons' plasma energy is 3.95 eV (3.2 along a, 4.2 along b and 4.4 along c). The plasmon is given for light polarised along c, where the crystal conducts best. That polarisation's ε₁ first rises through zero at 1.20 eV, but with an ε₂ of 12 that is too damped to count as a plasmon. The lowest zero that is sharp, or has little loss, is the plasmon at 7.31 eV. By axis, the lowest plasmons are: none under 8 eV (a zero at 1.26 eV is too damped) along a, 7.29 eV (a zero at 1.21 eV is too damped) along b and 7.31 eV (a zero at 1.20 eV is too damped) along c.", "Up to 8 eV, the mean ε₂ of the transitions between bands has local peaks of 18 at 1.8 eV and 6.6 at 3.8 eV. For light polarised along c, the ε₂ of the transitions between bands is already over 1 at 0.3 eV, the lowest energy that is looked at, so no onset is given. A clear window, in which it stays under 1 just above the plasmon, is looked for only where the plasmon lies under 5 eV.", "At 633 nm, by axis, ε is 2.7 + 6.9i along a, −7.1 + 18i along b and −7.5 + 18i along c. Depending on the polarisation, it reflects 30% along a, 61% along b and 61% along c, a contrast of 31 points.", "The absorption of a small sphere of it in water has no strong, clear peak between 0.5 and 5 eV, but rises to 73 μm² per μm³ by 5 eV. The sphere's plasmon needs ε₁ near −3.5 and a small ε₂.", "From 3.80 eV to 5.70 eV, ε₁ is negative for one polarisation and positive for another, and that is the widest of several such stretches. But to count as hyperbolic it has to be larger in size than ε₂ in both, and no such range is 0.05 eV wide. Within that stretch it comes nearest at 4.72 eV, where ε is 2.9 + 5.7i along a, −1.3 + 4.8i along b and −1.3 + 4.8i along c."]}, "run_times": {"this_property": ["r²SCAN single point with independent-particle optics (12 atoms, 189 k-points, 213 bands, k·p interpolation between the k-points): 4.3 min on 4 vCPUs (AMD EPYC)."]}}